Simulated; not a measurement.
{"formula": "C14H18O8", "space_group": "P2_1", "property": "relaxed structure and formation energy", "method": {"name": "r²SCAN+rVV10", "program": "dft", "known_error": "On molecular and organic crystals with hydrogen in our tests, none with a Hubbard U, it put 14 formation energies 0.1 eV per atom below their measured enthalpies, and made volumes 5% too small, on average. Its competing phases and elements may have used any of our builds. Put on one zero, their energies agreed within 0.13 meV per atom in nine of ten, but about one magnetic run in fifty ended in another state."}, "notes": ["The hull is built from a list of measured and predicted phases of these elements, in the same method. Most of those were relaxed by a learned potential and then loosely by DFT, which in a few left the potential's cell as it was.", "The formation energy leaves out zero-point energy, which matters with so much hydrogen.", "The cohesive energy is relative to free atoms, and not to free molecules.", "An organic compound can lie far above the hull and still keep, since its bonds change only over high barriers.", "The groups are judged by their atoms' distances, and leave out bonds to metals.", "A label such as C1 counts that element's sites, in the structure's order.", "The formation energy is relative to graphite, H₂ molecules and O₂ molecules.", "Our list of phases has no other structure of this formula, so none was compared.", "In a crystal of molecules, the gap in r²SCAN+rVV10 was typically 35 to 45% narrower than by G₀W₀ in our tests."], "caution": "Some of these results are doubtful; see the notes after them.", "values": {"formation_energy_eV_per_atom": -0.452, "energy_above_hull_meV_per_atom": 204, "cohesive_energy_eV_per_atom": 4.77, "band_gap_eV": 5.17, "gap_is_direct": true, "least_direct_gap_eV": 5.17, "density_g_per_cm3": 1.46, "volume_Å3_per_atom": 8.92, "magnetic_order": "none", "covalent_groups_of_non_metals_per_formula_unit": {"C14H18O8": 1}, "dimensions_of_bonding": 0, "is_polar": true, "nearest_neighbours_Å": {"C–H": 1.08, "C–O": 1.21}, "neighbours": {"C1 and C4": "1 H at 1.08 Å and 2 C (1 at 1.33 and 1 at 1.49 Å) (C–C–C 123 to 124°)", "C2, C3, C5 and C7": "1 H at 1.09 to 1.10 Å, 1 O at 1.43 to 1.45 Å and 2 C at 1.49 to 1.52 Å", "C6, C9, C11 and C12": "2 O at 1.21 to 1.35 Å (123 to 124° apart) and 1 C at 1.49 to 1.50 Å", "C8, C10, C13 and C14": "3 H at 1.08 to 1.10 Å and 1 C at 1.49 to 1.50 Å", "H1, H2, H3, H4, H5, H6, H7, H8, H9, H10, H11, H12, H13, H14, H15, H16, H17 and H18": "1 C at 1.08 to 1.10 Å", "O1, O3, O4 and O6": "2 C at 1.35 to 1.45 Å (118 to 119° apart)", "O2, O5, O7 and O8": "1 C at 1.21 Å"}, "lowest_mixture_of_other_formulas": [{"formula": "H2O", "space_group": "R-3", "share_of_atoms": 0.6, "formation_energy_eV_per_atom": -1.067, "structure_is_from": "the Materials Project"}, {"formula": "C", "share_of_atoms": 0.338}, {"formula": "CH4", "space_group": "I-43m", "share_of_atoms": 0.062, "formation_energy_eV_per_atom": -0.258, "structure_is_from": "the Materials Project"}], "energy_above_that_mixture_meV_per_atom": 204}, "structure": {"cell": {"a": 10.669, "b": 6.157, "c": 10.988, "beta": 98.85}, "sites": [["C", "2a", 0.0263, 0, 0.3901], ["C", "2a", 0.0594, 0.8248, 0.7807], ["C", "2a", 0.0657, 0.3631, 0.3038], ["C", "2a", 0.098, 0.5353, 0.6341], ["C", "2a", 0.1231, 0.1448, 0.3476], ["C", "2a", 0.1281, 0.0568, 0.9515], ["C", "2a", 0.1552, 0.723, 0.7087], ["C", "2a", 0.1965, 0.2643, 0.9842], ["C", "2a", 0.2355, 0.6106, 0.2894], ["C", "2a", 0.3212, 0.6886, 0.2035], ["C", "2a", 0.3428, 0.1968, 0.4305], ["C", "2a", 0.3674, 0.7539, 0.8223], ["C", "2a", 0.4302, 0.2385, 0.5476], ["C", "2a", 0.4672, 0.6227, 0.9003], ["H", "2a", 0.044, 0.7192, 0.857], ["H", "2a", 0.0639, 0.8591, 0.4426], ["H", "2a", 0.0521, 0.4641, 0.3826], ["H", "2a", 0.1282, 0.3974, 0.9691], ["H", "2a", 0.1653, 0.0698, 0.2731], ["H", "2a", 0.164, 0.4238, 0.6014], ["H", "2a", 0.1928, 0.8469, 0.6523], ["H", "2a", 0.2367, 0.2622, 0.0812], ["H", "2a", 0.2679, 0.2899, 0.9249], ["H", "2a", 0.272, 0.6908, 0.1091], ["H", "2a", 0.3566, 0.8494, 0.2318], ["H", "2a", 0.4016, 0.5761, 0.2108], ["H", "2a", 0.4143, 0.1203, 0.6176], ["H", "2a", 0.4087, 0.3988, 0.582], ["H", "2a", 0.4404, 0.1932, 0.1039], ["H", "2a", 0.4642, 0.4546, 0.869], ["H", "2a", 0.4497, 0.6232, 0.9958], ["H", "2a", 0.4717, 0.7351, 0.4681], ["O", "2a", 0.1089, 0.0283, 0.8281], ["O", "2a", 0.0948, 0.928, 0.0236], ["O", "2a", 0.1465, 0.4745, 0.2316], ["O", "2a", 0.2221, 0.1755, 0.4521], ["O", "2a", 0.2447, 0.6565, 0.3977], ["O", "2a", 0.2608, 0.6347, 0.7929], ["O", "2a", 0.3785, 0.9399, 0.7904], ["O", "2a", 0.3728, 0.186, 0.3287]], "relaxed_in": "r²SCAN+rVV10", "before_relaxation": {"source": "a measured one from the Crystallography Open Database", "space_group": "P2_1", "cell": {"a": 10.416, "b": 6.651, "c": 11.259, "beta": 96.95}, "sites": [["C", "2a", 0.0204, 0, 0.3843], ["C", "2a", 0.0578, 0.8148, 0.7756], ["C", "2a", 0.0694, 0.3374, 0.3051], ["C", "2a", 0.1047, 0.5387, 0.6385], ["C", "2a", 0.1233, 0.1329, 0.3457], ["C", "2a", 0.1305, 0.0519, 0.9293], ["C", "2a", 0.1591, 0.7186, 0.707], ["C", "2a", 0.1734, 0.2625, 0.9479], ["C", "2a", 0.2346, 0.583, 0.2879], ["C", "2a", 0.32, 0.6663, 0.2028], ["C", "2a", 0.3452, 0.1688, 0.4311], ["C", "2a", 0.3702, 0.7626, 0.8199], ["C", "2a", 0.4285, 0.211, 0.5456], ["C", "2a", 0.4714, 0.6537, 0.9004], ["H", "2a", 0.0468, 0.7329, 0.8452], ["H", "2a", 0.0483, 0.8793, 0.4257], ["H", "2a", 0.0583, 0.4205, 0.3719], ["H", "2a", 0.1005, 0.3454, 0.9234], ["H", "2a", 0.1602, 0.0757, 0.2811], ["H", "2a", 0.1645, 0.4529, 0.6111], ["H", "2a", 0.1917, 0.8167, 0.6557], ["H", "2a", 0.2011, 0.2863, 0.0323], ["H", "2a", 0.2438, 0.2883, 0.9004], ["H", "2a", 0.2737, 0.6728, 0.1236], ["H", "2a", 0.3527, 0.7958, 0.2323], ["H", "2a", 0.3911, 0.5742, 0.205], ["H", "2a", 0.4086, 0.1169, 0.6035], ["H", "2a", 0.4094, 0.3423, 0.5743], ["H", "2a", 0.4468, 0.195, 0.1196], ["H", "2a", 0.4595, 0.5166, 0.8874], ["H", "2a", 0.4636, 0.6903, 0.9798], ["H", "2a", 0.4832, 0.7049, 0.4642], ["O", "2a", 0.0988, 0.0137, 0.8119], ["O", "2a", 0.1234, 0.9289, 0.0059], ["O", "2a", 0.1574, 0.437, 0.235], ["O", "2a", 0.2194, 0.1603, 0.4493], ["O", "2a", 0.2341, 0.6334, 0.3903], ["O", "2a", 0.2661, 0.6436, 0.7902], ["O", "2a", 0.3778, 0.9322, 0.7864], ["O", "2a", 0.3821, 0.1484, 0.3349]]}}, "measured": ["Measured at 150 K: a = 10.416 Å, b = 6.651 Å, c = 11.259 Å and β = 96.95° (Joffrin et al., Chemical Science, 2021; COD 1559889). The relaxed volume is 7.9% smaller. In the measured cell, the relaxed fractional coordinates put the farthest atom 0.66 Å from its measured place."], "notes_on_the_results": {"notes": ["DFT reaches this structure both by itself and after a learned potential has taken the relaxation's first steps. No distortion of lower symmetry was looked for, except any that an order of spins or orbitals brings, so the crystal may be unstable against one.", "The crystal's relaxation moved far from the starting structure.", "Its volume ends 8% smaller and its cell's b ends 7% shorter than in the measured structure from which it began. The calculation leaves out thermal and zero-point expansion.", "The strongest bonds, judged by their lengths, form separate C₁₄H₁₈O₈ groups, and the shortest contact between those is H–H at 2.19 Å. Between atoms other than H it is C–O at 3.13 Å.", "No moments survive from a start with parallel spins.", "The band gap is direct, at the zone-boundary point k = (0.5, 0, 0). The valence bands are as high at Γ, to within 0.01 eV. Here k is in the reciprocal axes of the conventional cell."]}, "run_times": {"relaxation_and_ground_state": ["The learned potential PET-MAD, first guess at the structure, which DFT may not use (80 atoms): 31 s on 4 vCPUs (Intel Xeon).", "r²SCAN+rVV10 single point, 2 runs (80 atoms, 12 k-points, spin-polarised): 18 to 26 s each on 16 vCPUs (Intel Xeon).", "r²SCAN+rVV10 relaxation, 5 runs (80 atoms): from 10 s (12 k-points, 2 steps) to 51 s (54 k-points, 2 steps) on 16 vCPUs, summing to 2.8 min.", "r²SCAN+rVV10 single point with band energies, 2 runs (80 atoms, 18 k-points): 31 s (bands at 36 k-points) and 96 s (bands at 62 k-points) on 16 vCPUs.", "Together these used 92 vCPU-minutes."]}}